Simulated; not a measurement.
{"formula": "MoRu3", "space_group": "P-6m2", "property": "a calculation that gave no result", "of": {"calculation": "a search for hops corrected by DFT", "settings": {"ion": "Ru", "by": "interstitial", "directions": 1}}, "method": {"name": "a search for hops corrected by DFT, for the crystal as relaxed in r²SCAN", "program": "UPET 0.3.1, and the DFT code"}, "caution": "The crystal's structure or ground state is in some doubt; see the notes after the results.", "structure": {"cell": {"a": 2.729, "c": 8.698}, "sites": [["Mo", "1a", 0, 0, 0], ["Ru", "1b", 0, 0, 0.5], ["Ru", "2h", "1/3", "2/3", 0.2559]], "relaxed_in": "r²SCAN", "starting_structure": "an ordered model of a disordered alloy, made by putting other elements into a structure from the Materials Project or the Crystallography Open Database and relaxing it with the learned potential PET-OMat"}, "ground_state": {"method": "r²SCAN", "program": "dft", "energy_above_hull_meV_per_atom": 108, "magnetic_order": "none"}, "notes_on_the_results": {"notes": ["No barrier is given for interstitial Ru, since one candidate hop's saddle wasn't reached or wasn't sought, and the learned potential's rough energy halfway along it leaves open that this hop gives a lower path. The search ran in the learned potential PET-OMat, in a supercell of 48 atoms that repeats every 8.7 Å, with the crystal's lattice held. The interstitial is neutral, since the crystal is a metal. As the potential relaxes it in this supercell, without DFT, the interstitial can rest in several forms. Form A is at (0.00, 0.00, 0.11), with 1 Mo at 2.25 Å and 3 Ru at 2.37 Å (1 atom of Mo has moved 1.3 Å). Form B, which is 1.42 eV higher, is a pair of Ru atoms 2.20 Å apart that share one Ru1 site. Form C, which is 1.42 eV higher, is at (0.30, 0.15, 0.32), with 4 Ru at 2.21 to 2.49 Å, 3 more Ru at 2.60 to 2.64 Å and 1 Mo at 2.87 Å. In r²SCAN, form A is the lowest, and form B is 1.42 eV higher. Energies are counted from the interstitial's lowest form, and the potential's values, in the same supercell, are in brackets. Those, and the lengths of the hops, come from structures that the potential relaxed and DFT didn't. The interstitial's hop calculated in r²SCAN is one from form A to form B, in which 3 atoms move together, by 2.04, 1.46 and 0.82 Å, with its saddle at 1.42 eV (1.41). The potential's own energies, on structures that it relaxed and DFT didn't, give 1.41 eV in this supercell. Taken as they stand, DFT's give a path in the ab plane at 1.42 eV. That figure fails a check, so it may be far off, and doesn't count as a value. Within one search, any second potential only recalculates the energies, with no atom moved, and its figures aren't given here.", "The remaining notes are on the crystal's structure and ground state.", "The crystal lies 108 meV per atom above another structure of this formula, one from the Materials Project in space group P6_3/mmc."]}, "run_times": {"this_calculation": ["The learned potential PET-MAD, relaxations and nudged elastic bands for an interstitial's hops (49 atoms, at least 5 paths, minima and saddles relaxed again with 289 atoms): 32 min on 16 vCPUs (Intel Xeon).", "The learned potential PET-OMat, relaxations and nudged elastic bands for an interstitial's hops (49 atoms, at least 7 paths, minima and saddles relaxed again with 289 atoms): 29 min on 16 vCPUs (Intel Xeon).", "The learned potential PET-OMat, finite-difference Hessian to precondition DFT's steps, 3 runs (49 atoms): 22 to 23 s each on 4 vCPUs (Intel Xeon), summing to 67 s.", "r²SCAN single point, 8 runs (49 atoms, 5×5×5 k-mesh): 45 s to 3.5 min each on 16 vCPUs (AMD EPYC), summing to 19 min.", "Together these used 21 vCPU-hours."]}}